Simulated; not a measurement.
{"formula": "HfTaNiSi2", "space_group": "C2/m", "property": "plasma frequency and Fermi velocity", "method": {"name": "r²SCAN", "program": "The DFT code and BoltzTraP2 26.3.1", "known_error": "In our tests on 28 metals, its plasma frequencies missed the measured ones by 13% in the median and were mostly too high, most of all in the magnets Fe and FeSn, at 1.7 and 2.6 times the measured."}, "notes": ["BoltzTraP2 interpolated the bands from 1013 irreducible k-points. The sums over the Fermi surface are at 300 K, without spin–orbit coupling. The plasma frequency is Drude's, unscreened. All electrons are taken to have one mean free path λ, which isn't calculated. Correlations that make electrons heavier are left out."], "structure": {"cell": {"a": 9.449, "b": 3.813, "c": 9.235, "beta": 118.2}, "sites": [["Hf", "4i", 0.0075, 0, 0.1796], ["Ta", "4i", 0.1896, 0, 0.5996], ["Ni", "4i", 0.2862, 0, 0.1549], ["Si", "4i", 0.3497, 0, 0.9335], ["Si", "4i", 0.475, 0, 0.6129]], "relaxed_in": "r²SCAN", "starting_structure": "a calculated one from the Open Quantum Materials Database"}, "values": {"plasma_frequency_eV": 2.75, "rms_fermi_velocity_1e5_m_per_s": 3.06, "resistivity_times_mean_free_path_1e-16_ohm_m2": 22.0, "lowest_plasma_frequency_eV": 2.27, "highest_plasma_frequency_eV": 3.26, "resistivity_times_mean_free_path_along_best_axis_1e-16_ohm_m2": 15.6, "resistivity_times_mean_free_path_along_worst_axis_1e-16_ohm_m2": 30.5}, "ground_state": {"method": "r²SCAN", "program": "dft", "energy_above_hull_meV_per_atom": 34, "magnetic_order": "none"}, "notes_on_the_results": {"notes": ["The plasma frequency is 3.26 eV at 9° from c, 2.61 at 9° from the normal to the bc plane and 2.27 along b, with a root mean square of 2.75. On their own k-mesh, these sums have 0.45 states per eV and atom at the Fermi level.", "The resistivity times λ is 15.6 × 10⁻¹⁶ Ω m² at 6° from c, 25.6 at 6° from the normal to the bc plane and 30.5 along b, with a harmonic mean of 22.0."]}, "run_times": {"this_property": ["r²SCAN single point with band energies, 5 runs (10 atoms, 300 k-points): from 10 s (bands at 148 k-points) to 31 s (bands at 1,013 k-points) on 16 vCPUs (AMD EPYC), summing to 92 s.", "BoltzTraP2, band interpolation and Boltzmann transport, 3 runs (10 atoms, 6 bands): from 4 s (148 irreducible k-points) to 9 s (1,013 irreducible k-points) on 4 vCPUs (Intel Xeon), summing to 17 s.", "Together these used 26 vCPU-minutes."]}}